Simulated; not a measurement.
{"material": "amorphous Hf₀.₉Si₀.₁O₂ on GaN", "family": "amorphous insulators on GaN and silicon carbide", "design": {"channel": "GaN", "host": "Hf", "guest": "Si", "share": 0.1, "nitrogen": 0}, "what": "one periodic stack of amorphous Hf₀.₉Si₀.₁O₂ and GaN(0001), with two interfaces", "formula": "Ga120Hf32H18N120O81Si4", "method": "Quenched from the melt with the learned potential PET-MAD, and partly relaxed in r²SCAN with the channel's inner planes held. The barriers use this stack's line-up, HSE06 edges for the channel, and dielectric-dependent PBE0 edges for the vibrating glass. The channel is two mirrored halves, whose backs are capped with hydrogen and face each other across a gap.", "check_against_measurements": {"summary": "Barriers for holes were compared with 18 photoemission values from three groups, mostly of simple oxides on GaN. A change of insulator within one group's values was 0.63 eV off, against 1.03 eV for predicting no change, but among the metal oxides alone it was hardly better than predicting no change. Barriers for electrons failed the same check (1.6 eV off, no better than no change), and oxynitrides, the interface's own dipole and the other properties are unchecked.", "properties": {"barrier for holes": {"bar": "missed, with an error in a change of 0.63 eV, where 0.5 was allowed and predicting no change gives 1.03", "least_change_taken_as_resolved": "0.65 eV"}}, "failed": {"barrier for electrons": "an error in a change of 1.63 eV, against a bar of 0.50 and 1.60 for predicting no change"}}, "known_limit": "Against 12 measured cases on GaN and SiC, ten of this method's conduction edges were within about 0.8 eV, as often high as low. MgO's was about 3 eV too low, and that of an oxide of Al and Ti 1.5 eV too high. So a change in the barrier for electrons between insulators was no better than predicting none.", "caveats": ["By our own rule, a cell is partly crystallised if its cations' strongest Bragg peak is over half a perfect crystal's. Glassy ones have 0.15 to 0.4 of it, and some lie between.", "The hybrid's gaps of these glasses can miss those of real films by about 2 eV either way. Silica's is 9.9 eV against a measured 8.9 (Afanas'ev and Stesmans, 2000), and MgO's barriers on GaN are 2.3 eV for holes and 0.1 for electrons, against a measured 1.2 and 2.8 (Supardan and colleagues, 2019)."], "against_photoemission": "This very pair wasn't compared. In the check's HfO₂ on GaN, the barrier for holes is 0.31 eV above the median of 2 series of measurements (whose values span 1.3 eV). This design may miss by another amount.", "quench_ps": 13.8, "partly_crystallised": false, "strongest_bragg_peak_of_the_cations": 0.256, "barriers_ev": {"electrons": 2.377, "holes": 0.946}, "r2scan_gap_at_one_k_point_ev": 2.075, "largest_force_left_ev_angstrom": 0.083, "structure_from_learned_potential": {"lattice_angstrom": [[9.567, 5.524, 0.0], [-9.567, 5.524, 0.0], [0.0, 0.0, 46.115]], "sites_fractional": [["Ga", 0.9996, 0.4949, 0.6088], ["Ga", 0.1701, 0.829, 0.6069], ["Ga", 0.9976, 0.9942, 0.6077], ["Ga", 0.1651, 0.3338, 0.6075], ["Ga", 0.3355, 0.6644, 0.6077], ["Ga", 0.3317, 0.1634, 0.6059], ["Ga", 0.5053, 0.4958, 0.6086], ["Ga", 0.6676, 0.8259, 0.6098], ["Ga", 0.5011, 0.9967, 0.6076], ["Ga", 0.664, 0.3254, 0.6084], ["Ga", 0.8346, 0.6647, 0.6075], ["Ga", 0.8288, 0.157, 0.6082], ["N", 0.1659, 0.6603, 0.5937], ["N", 0.3343, 0.997, 0.5941], ["N", 0.1636, 0.1649, 0.5943], ["N", 0.3366, 0.4971, 0.5955], ["N", 0.5043, 0.8313, 0.5946], ["N", 0.5002, 0.3289, 0.5936], ["N", 0.6675, 0.6626, 0.594], ["N", 0.8315, 0.9929, 0.5942], ["N", 0.6659, 0.1616, 0.5939], ["N", 0.8315, 0.494, 0.5953], ["N", 0.0042, 0.8316, 0.5943], ["N", 0.9954, 0.3271, 0.5948], ["Ga", 0.1663, 0.6656, 0.5518], ["Ga", 0.3338, 0.9996, 0.5516], ["Ga", 0.1658, 0.1663, 0.5519], ["Ga", 0.3342, 0.4997, 0.5524], ["Ga", 0.5012, 0.8332, 0.5522], ["Ga", 0.5008, 0.3335, 0.5517], ["Ga", 0.6667, 0.6666, 0.552], ["Ga", 0.8325, 0.9987, 0.5521], ["Ga", 0.6667, 0.1661, 0.5519], ["Ga", 0.833, 0.4988, 0.5525], ["Ga", 0.0006, 0.8333, 0.5519], ["Ga", 0.999, 0.3325, 0.5522], ["N", 0.0, 0.5, 0.5382], ["N", 0.1667, 0.8333, 0.5382], ["N", 0.0, 0.0, 0.5382], ["N", 0.1667, 0.3333, 0.5382], ["N", 0.3333, 0.6667, 0.5382], ["N", 0.3333, 0.1667, 0.5382], ["N", 0.5, 0.5, 0.5382], ["N", 0.6667, 0.8333, 0.5382], ["N", 0.5, 0.0, 0.5382], ["N", 0.6667, 0.3333, 0.5382], ["N", 0.8333, 0.6667, 0.5382], ["N", 0.8333, 0.1667, 0.5382], ["Ga", 0.0, 0.5, 0.4958], ["Ga", 0.1667, 0.8333, 0.4958], ["Ga", 0.0, 0.0, 0.4958], ["Ga", 0.1667, 0.3333, 0.4958], ["Ga", 0.3333, 0.6667, 0.4958], ["Ga", 0.3333, 0.1667, 0.4958], ["Ga", 0.5, 0.5, 0.4958], ["Ga", 0.6667, 0.8333, 0.4958], ["Ga", 0.5, 0.0, 0.4958], ["Ga", 0.6667, 0.3333, 0.4958], ["Ga", 0.8333, 0.6667, 0.4958], ["Ga", 0.8333, 0.1667, 0.4958], ["N", 0.1667, 0.6667, 0.4819], ["N", 0.3333, 1.0, 0.4819], ["N", 0.1667, 0.1667, 0.4819], ["N", 0.3333, 0.5, 0.4819], ["N", 0.5, 0.8333, 0.4819], ["N", 0.5, 0.3333, 0.4819], ["N", 0.6667, 0.6667, 0.4819], ["N", 0.8333, 1.0, 0.4819], ["N", 0.6667, 0.1667, 0.4819], ["N", 0.8333, 0.5, 0.4819], ["N", 0.0, 0.8333, 0.4819], ["N", 1.0, 0.3333, 0.4819], ["Ga", 0.1667, 0.6667, 0.4395], ["Ga", 0.3333, 1.0, 0.4395], ["Ga", 0.1667, 0.1667, 0.4395], ["Ga", 0.3333, 0.5, 0.4395], ["Ga", 0.5, 0.8333, 0.4395], ["Ga", 0.5, 0.3333, 0.4395], ["Ga", 0.6667, 0.6667, 0.4395], ["Ga", 0.8333, 1.0, 0.4395], ["Ga", 0.6667, 0.1667, 0.4395], ["Ga", 0.8333, 0.5, 0.4395], ["Ga", 0.0, 0.8333, 0.4395], ["Ga", 1.0, 0.3333, 0.4395], ["N", 0.0, 0.5, 0.4256], ["N", 0.1667, 0.8333, 0.4256], ["N", 0.0, 0.0, 0.4256], ["N", 0.1667, 0.3333, 0.4256], ["N", 0.3333, 0.6667, 0.4256], ["N", 0.3333, 0.1667, 0.4256], ["N", 0.5, 0.5, 0.4256], ["N", 0.6667, 0.8333, 0.4256], ["N", 0.5, 0.0, 0.4256], ["N", 0.6667, 0.3333, 0.4256], ["N", 0.8333, 0.6667, 0.4256], ["N", 0.8333, 0.1667, 0.4256], ["Ga", 0.0, 0.5, 0.3831], ["Ga", 0.1667, 0.8333, 0.3831], ["Ga", 0.0, 0.0, 0.3831], ["Ga", 0.1667, 0.3333, 0.3831], ["Ga", 0.3333, 0.6667, 0.3831], ["Ga", 0.3333, 0.1667, 0.3831], ["Ga", 0.5, 0.5, 0.3831], ["Ga", 0.6667, 0.8333, 0.3831], ["Ga", 0.5, 0.0, 0.3831], ["Ga", 0.6667, 0.3333, 0.3831], ["Ga", 0.8333, 0.6667, 0.3831], ["Ga", 0.8333, 0.1667, 0.3831], ["N", 0.1667, 0.6667, 0.3693], ["N", 0.3333, 1.0, 0.3693], ["N", 0.1667, 0.1667, 0.3693], ["N", 0.3333, 0.5, 0.3693], ["N", 0.5, 0.8333, 0.3693], ["N", 0.5, 0.3333, 0.3693], ["N", 0.6667, 0.6667, 0.3693], ["N", 0.8333, 1.0, 0.3693], ["N", 0.6667, 0.1667, 0.3693], ["N", 0.8333, 0.5, 0.3693], ["N", 0.0, 0.8333, 0.3693], ["N", 1.0, 0.3333, 0.3693], ["H", 0.3333, 1.0, 0.3471], ["H", 0.1667, 0.1667, 0.3471], ["H", 0.3333, 0.5, 0.3471], ["H", 0.5, 0.8333, 0.3471], ["H", 0.6667, 0.6667, 0.3471], ["H", 0.6667, 0.1667, 0.3471], ["H", 0.8333, 0.5, 0.3471], ["H", 0.0, 0.8333, 0.3471], ["H", 1.0, 0.3333, 0.3471], ["Ga", 0.0001, 0.5, 0.0033], ["Ga", 0.1667, 0.8334, 0.0001], ["Ga", 0.0003, 0.9991, 0.0001], ["Ga", 0.1628, 0.3312, 0.0007], ["Ga", 0.3328, 0.6653, 0.0026], ["Ga", 0.3353, 0.1674, 0.9995], ["Ga", 0.4982, 0.5016, 0.998], ["Ga", 0.6676, 0.8285, 0.0014], ["Ga", 0.4994, 0.9979, 0.9986], ["Ga", 0.6663, 0.334, 0.9994], ["Ga", 0.835, 0.6663, 0.9976], ["Ga", 0.8286, 0.1607, 0.0012], ["N", 0.1676, 0.6687, 0.0151], ["N", 0.3341, 0.9996, 0.0131], ["N", 0.1659, 0.1649, 0.0138], ["N", 0.3297, 0.4966, 0.0142], ["N", 0.5019, 0.833, 0.0141], ["N", 0.4997, 0.3359, 0.013], ["N", 0.6681, 0.6626, 0.0136], ["N", 0.8336, 0.997, 0.0141], ["N", 0.664, 0.165, 0.0134], ["N", 0.8328, 0.501, 0.0138], ["N", 0.0004, 0.8336, 0.0136], ["N", 0.995, 0.3286, 0.0147], ["Ga", 0.167, 0.6677, 0.057], ["Ga", 0.3337, 0.0002, 0.0558], ["Ga", 0.1667, 0.1663, 0.0561], ["Ga", 0.3332, 0.4993, 0.0564], ["Ga", 0.5008, 0.8342, 0.0564], ["Ga", 0.4999, 0.3343, 0.0556], ["Ga", 0.6671, 0.6653, 0.0559], ["Ga", 0.8337, 0.9994, 0.0565], ["Ga", 0.6659, 0.1666, 0.056], ["Ga", 0.8325, 0.5005, 0.0561], ["Ga", 0.9998, 0.8331, 0.0559], ["Ga", 0.9995, 0.3322, 0.0568], ["N", 0.0, 0.5, 0.0702], ["N", 0.1667, 0.8333, 0.0702], ["N", 0.0, 0.0, 0.0702], ["N", 0.1667, 0.3333, 0.0702], ["N", 0.3333, 0.6667, 0.0702], ["N", 0.3333, 0.1667, 0.0702], ["N", 0.5, 0.5, 0.0702], ["N", 0.6667, 0.8333, 0.0702], ["N", 0.5, 0.0, 0.0702], ["N", 0.6667, 0.3333, 0.0702], ["N", 0.8333, 0.6667, 0.0702], ["N", 0.8333, 0.1667, 0.0702], ["Ga", 0.0, 0.5, 0.1126], ["Ga", 0.1667, 0.8333, 0.1126], ["Ga", 0.0, 0.0, 0.1126], ["Ga", 0.1667, 0.3333, 0.1126], ["Ga", 0.3333, 0.6667, 0.1126], ["Ga", 0.3333, 0.1667, 0.1126], ["Ga", 0.5, 0.5, 0.1126], ["Ga", 0.6667, 0.8333, 0.1126], ["Ga", 0.5, 0.0, 0.1126], ["Ga", 0.6667, 0.3333, 0.1126], ["Ga", 0.8333, 0.6667, 0.1126], ["Ga", 0.8333, 0.1667, 0.1126], ["N", 0.1667, 0.6667, 0.1265], ["N", 0.3333, 1.0, 0.1265], ["N", 0.1667, 0.1667, 0.1265], ["N", 0.3333, 0.5, 0.1265], ["N", 0.5, 0.8333, 0.1265], ["N", 0.5, 0.3333, 0.1265], ["N", 0.6667, 0.6667, 0.1265], ["N", 0.8333, 1.0, 0.1265], ["N", 0.6667, 0.1667, 0.1265], ["N", 0.8333, 0.5, 0.1265], ["N", 0.0, 0.8333, 0.1265], ["N", 1.0, 0.3333, 0.1265], ["Ga", 0.1667, 0.6667, 0.169], ["Ga", 0.3333, 1.0, 0.169], ["Ga", 0.1667, 0.1667, 0.169], ["Ga", 0.3333, 0.5, 0.169], ["Ga", 0.5, 0.8333, 0.169], ["Ga", 0.5, 0.3333, 0.169], ["Ga", 0.6667, 0.6667, 0.169], ["Ga", 0.8333, 1.0, 0.169], ["Ga", 0.6667, 0.1667, 0.169], ["Ga", 0.8333, 0.5, 0.169], ["Ga", 0.0, 0.8333, 0.169], ["Ga", 1.0, 0.3333, 0.169], ["N", 0.0, 0.5, 0.1828], ["N", 0.1667, 0.8333, 0.1828], ["N", 0.0, 0.0, 0.1828], ["N", 0.1667, 0.3333, 0.1828], ["N", 0.3333, 0.6667, 0.1828], ["N", 0.3333, 0.1667, 0.1828], ["N", 0.5, 0.5, 0.1828], ["N", 0.6667, 0.8333, 0.1828], ["N", 0.5, 0.0, 0.1828], ["N", 0.6667, 0.3333, 0.1828], ["N", 0.8333, 0.6667, 0.1828], ["N", 0.8333, 0.1667, 0.1828], ["Ga", 0.0, 0.5, 0.2253], ["Ga", 0.1667, 0.8333, 0.2253], ["Ga", 0.0, 0.0, 0.2253], ["Ga", 0.1667, 0.3333, 0.2253], ["Ga", 0.3333, 0.6667, 0.2253], ["Ga", 0.3333, 0.1667, 0.2253], ["Ga", 0.5, 0.5, 0.2253], ["Ga", 0.6667, 0.8333, 0.2253], ["Ga", 0.5, 0.0, 0.2253], ["Ga", 0.6667, 0.3333, 0.2253], ["Ga", 0.8333, 0.6667, 0.2253], ["Ga", 0.8333, 0.1667, 0.2253], ["N", 0.1667, 0.6667, 0.2392], ["N", 0.3333, 1.0, 0.2392], ["N", 0.1667, 0.1667, 0.2392], ["N", 0.3333, 0.5, 0.2392], ["N", 0.5, 0.8333, 0.2392], ["N", 0.5, 0.3333, 0.2392], ["N", 0.6667, 0.6667, 0.2392], ["N", 0.8333, 1.0, 0.2392], ["N", 0.6667, 0.1667, 0.2392], ["N", 0.8333, 0.5, 0.2392], ["N", 0.0, 0.8333, 0.2392], ["N", 1.0, 0.3333, 0.2392], ["H", 0.3333, 1.0, 0.2613], ["H", 0.1667, 0.1667, 0.2613], ["H", 0.3333, 0.5, 0.2613], ["H", 0.5, 0.8333, 0.2613], ["H", 0.6667, 0.6667, 0.2613], ["H", 0.6667, 0.1667, 0.2613], ["H", 0.8333, 0.5, 0.2613], ["H", 0.0, 0.8333, 0.2613], ["H", 1.0, 0.3333, 0.2613], ["Hf", 0.7117, 0.4838, 0.7825], ["O", 0.5722, 0.5299, 0.7948], ["O", 0.6313, 0.1725, 0.9169], ["O", 0.6296, 0.2753, 0.6475], ["Hf", 0.0414, 0.3862, 0.6833], ["Hf", 0.1817, 0.4943, 0.7572], ["O", 0.4587, 0.581, 0.9011], ["O", 0.3329, 0.6799, 0.9618], ["Si", 0.2518, 0.6552, 0.8191], ["O", 0.3399, 0.8202, 0.6948], ["O", 0.8387, 0.8362, 0.9087], ["O", 0.5326, 0.1869, 0.7009], ["O", 0.7024, 0.8213, 0.8272], ["O", 0.0251, 0.0237, 0.7386], ["Hf", 0.7936, 0.9361, 0.7923], ["O", 0.1989, 0.4288, 0.7145], ["O", 0.8193, 0.8223, 0.7004], ["O", 0.4776, 0.9757, 0.6489], ["O", 0.9886, 0.1707, 0.6896], ["Hf", 0.8088, 0.9828, 0.9332], ["O", 0.3225, 0.7064, 0.9062], ["O", 0.2934, 0.9578, 0.8481], ["O", 0.7985, 0.5963, 0.7475], ["O", 0.2731, 0.3145, 0.8994], ["O", 0.9862, 0.4451, 0.7527], ["O", 0.0468, 0.5569, 0.7018], ["O", 0.6624, 0.9808, 0.6973], ["Hf", 0.9342, 0.8159, 0.7361], ["O", 0.6922, 0.8095, 0.6494], ["Hf", 0.4906, 0.157, 0.7496], ["Hf", 0.8201, 0.809, 0.8635], ["O", 0.615, 0.4017, 0.9079], ["O", 0.6911, 0.3255, 0.754], ["O", 0.4867, 0.5437, 0.9601], ["Si", 0.5302, 0.0136, 0.9258], ["O", 0.8779, 0.5863, 0.8046], ["O", 0.0766, 0.8225, 0.7031], ["Hf", 0.9649, 0.3254, 0.9377], ["O", 0.4631, 0.1675, 0.7922], ["O", 0.8537, 0.3967, 0.9182], ["O", 0.6145, 0.9262, 0.9165], ["O", 0.672, 0.3452, 0.9606], ["O", 0.5688, 0.4577, 0.7017], ["Si", 0.3438, 0.8246, 0.6604], ["Hf", 0.1504, 0.1764, 0.668], ["Hf", 0.0044, 0.6692, 0.6722], ["O", 0.973, 0.1665, 0.9136], ["O", 0.5432, 0.4868, 0.6476], ["Hf", 0.2601, 0.8275, 0.88], ["O", 0.8561, 0.6803, 0.6468], ["O", 0.9203, 0.1363, 0.8019], ["O", 0.1521, 0.8141, 0.9595], ["O", 0.0293, 0.4996, 0.9639], ["O", 0.9953, 0.0044, 0.6481], ["O", 0.3943, 0.9667, 0.9058], ["Hf", 0.3378, 0.1266, 0.8266], ["O", 0.7894, 0.1177, 0.6474], ["Hf", 0.404, 0.4518, 0.7227], ["Hf", 0.8186, 0.9762, 0.6761], ["Hf", 0.4863, 0.3008, 0.6725], ["O", 0.4042, 0.3025, 0.7488], ["Si", 0.6908, 0.3346, 0.9266], ["O", 0.1818, 0.1804, 0.8363], ["O", 0.1879, 0.7461, 0.807], ["O", 0.0764, 0.7849, 0.758], ["O", 0.2856, 0.0464, 0.7365], ["O", 0.3175, 0.1746, 0.6457], ["O", 0.1639, 0.4969, 0.8043], ["O", 0.1952, 0.8161, 0.6477], ["O", 0.152, 0.3372, 0.6486], ["Hf", 0.5275, 0.6226, 0.8248], ["Hf", 0.2421, 0.8484, 0.7308], ["O", 0.1774, 0.3071, 0.7744], ["Hf", 0.0345, 0.7884, 0.8036], ["Hf", 0.1972, 0.1384, 0.7604], ["Hf", 0.4931, 0.7829, 0.7345], ["O", 0.1337, 0.3084, 0.9607], ["O", 0.8273, 0.1427, 0.9603], ["Hf", 0.656, 0.1379, 0.6771], ["O", 0.8886, 0.8352, 0.7807], ["O", 0.6447, 0.6071, 0.8593], ["Hf", 0.8518, 0.4552, 0.726], ["O", 0.3473, 0.6925, 0.6468], ["O", 0.0006, 0.0003, 0.9574], ["O", 0.8221, 0.5712, 0.6936], ["O", 0.8648, 0.6949, 0.9584], ["O", 0.3687, 0.4823, 0.8484], ["O", 0.4083, 0.5805, 0.7535], ["O", 0.6547, 0.8709, 0.7612], ["Hf", 0.0987, 0.2877, 0.8166], ["O", 0.8331, 0.3018, 0.6961], ["O", 0.3088, 0.2714, 0.695], ["Hf", 0.4931, 0.6932, 0.9375], ["Hf", 0.0803, 0.1514, 0.8762], ["O", 0.4626, 0.9626, 0.7431], ["Hf", 0.1898, 0.1897, 0.9371], ["Hf", 0.0038, 0.8347, 0.9335], ["O", 0.6765, 0.8292, 0.9607], ["Hf", 0.6817, 0.6404, 0.6781], ["O", 0.2334, 0.6497, 0.8548], ["O", 0.2791, 0.7006, 0.7475], ["O", 0.3225, 0.1725, 0.96], ["O", 0.0104, 0.4992, 0.6489], ["O", 0.4142, 0.711, 0.8124], ["O", 0.4931, 0.9826, 0.9594], ["Hf", 0.2615, 0.5109, 0.8828], ["O", 0.1218, 0.0325, 0.9061], ["O", 0.089, 0.3338, 0.8596], ["O", 0.5277, 0.6632, 0.7037], ["O", 0.1236, 0.4706, 0.9146], ["Hf", 0.4951, 0.4264, 0.8808], ["O", 0.8988, 0.0128, 0.8615], ["O", 0.0908, 0.7438, 0.9059], ["Hf", 0.1684, 0.6562, 0.9382], ["O", 0.1726, 0.0199, 0.7947], ["O", 0.9741, 0.8109, 0.8438], ["O", 0.4638, 0.2847, 0.8516]]}, "structure_after_r2scan": {"lattice_angstrom": [[9.567, 5.524, 0.0], [-9.567, 5.524, 0.0], [0.0, 0.0, 46.115]], "sites_fractional": [["Ga", 0.9998, 0.4977, 0.6094], ["Ga", 0.17, 0.8308, 0.6076], ["Ga", 0.9972, 0.9966, 0.6082], ["Ga", 0.1647, 0.3366, 0.6077], ["Ga", 0.3355, 0.6669, 0.6082], ["Ga", 0.3312, 0.1655, 0.6062], ["Ga", 0.5048, 0.4986, 0.609], ["Ga", 0.6682, 0.8288, 0.6102], ["Ga", 0.5008, 0.9982, 0.608], ["Ga", 0.6638, 0.3278, 0.6086], ["Ga", 0.8332, 0.6647, 0.6086], ["Ga", 0.8289, 0.1602, 0.6087], ["N", 0.1662, 0.6628, 0.5941], ["N", 0.3339, 0.9988, 0.5943], ["N", 0.1631, 0.1671, 0.5944], ["N", 0.3363, 0.4997, 0.5956], ["N", 0.5045, 0.8332, 0.5947], ["N", 0.5, 0.3313, 0.5939], ["N", 0.6682, 0.6652, 0.5944], ["N", 0.8316, 0.9959, 0.5946], ["N", 0.6652, 0.1633, 0.5942], ["N", 0.8317, 0.496, 0.5955], ["N", 0.0031, 0.8324, 0.5951], ["N", 0.9953, 0.3299, 0.595], ["Ga", 0.1664, 0.6657, 0.5521], ["Ga", 0.3337, 0.9997, 0.5519], ["Ga", 0.1656, 0.1667, 0.552], ["Ga", 0.3343, 0.5003, 0.5525], ["Ga", 0.5015, 0.8336, 0.5524], ["Ga", 0.5007, 0.3338, 0.5519], ["Ga", 0.6669, 0.6669, 0.5523], ["Ga", 0.8325, 0.9992, 0.5524], ["Ga", 0.6665, 0.1663, 0.5521], ["Ga", 0.8331, 0.4994, 0.5527], ["Ga", 0.0004, 0.8332, 0.5523], ["Ga", 0.9988, 0.3329, 0.5524], ["N", 0.0, 0.5, 0.5382], ["N", 0.1667, 0.8333, 0.5382], ["N", 0.0, 0.0, 0.5382], ["N", 0.1667, 0.3333, 0.5382], ["N", 0.3333, 0.6667, 0.5382], ["N", 0.3333, 0.1667, 0.5382], ["N", 0.5, 0.5, 0.5382], ["N", 0.6667, 0.8333, 0.5382], ["N", 0.5, 0.0, 0.5382], ["N", 0.6667, 0.3333, 0.5382], ["N", 0.8333, 0.6667, 0.5382], ["N", 0.8333, 0.1667, 0.5382], ["Ga", 0.0, 0.5, 0.4958], ["Ga", 0.1667, 0.8333, 0.4958], ["Ga", 0.0, 0.0, 0.4958], ["Ga", 0.1667, 0.3333, 0.4958], ["Ga", 0.3333, 0.6667, 0.4958], ["Ga", 0.3333, 0.1667, 0.4958], ["Ga", 0.5, 0.5, 0.4958], ["Ga", 0.6667, 0.8333, 0.4958], ["Ga", 0.5, 0.0, 0.4958], ["Ga", 0.6667, 0.3333, 0.4958], ["Ga", 0.8333, 0.6667, 0.4958], ["Ga", 0.8333, 0.1667, 0.4958], ["N", 0.1667, 0.6667, 0.4819], ["N", 0.3333, 1.0, 0.4819], ["N", 0.1667, 0.1667, 0.4819], ["N", 0.3333, 0.5, 0.4819], ["N", 0.5, 0.8333, 0.4819], ["N", 0.5, 0.3333, 0.4819], ["N", 0.6667, 0.6667, 0.4819], ["N", 0.8333, 1.0, 0.4819], ["N", 0.6667, 0.1667, 0.4819], ["N", 0.8333, 0.5, 0.4819], ["N", 0.0, 0.8333, 0.4819], ["N", 1.0, 0.3333, 0.4819], ["Ga", 0.1667, 0.6667, 0.4395], ["Ga", 0.3333, 1.0, 0.4395], ["Ga", 0.1667, 0.1667, 0.4395], ["Ga", 0.3333, 0.5, 0.4395], ["Ga", 0.5, 0.8333, 0.4395], ["Ga", 0.5, 0.3333, 0.4395], ["Ga", 0.6667, 0.6667, 0.4395], ["Ga", 0.8333, 1.0, 0.4395], ["Ga", 0.6667, 0.1667, 0.4395], ["Ga", 0.8333, 0.5, 0.4395], ["Ga", 0.0, 0.8333, 0.4395], ["Ga", 1.0, 0.3333, 0.4395], ["N", 0.0, 0.5, 0.4256], ["N", 0.1667, 0.8333, 0.4256], ["N", 0.0, 0.0, 0.4256], ["N", 0.1667, 0.3333, 0.4256], ["N", 0.3333, 0.6667, 0.4256], ["N", 0.3333, 0.1667, 0.4256], ["N", 0.5, 0.5, 0.4256], ["N", 0.6667, 0.8333, 0.4256], ["N", 0.5, 0.0, 0.4256], ["N", 0.6667, 0.3333, 0.4256], ["N", 0.8333, 0.6667, 0.4256], ["N", 0.8333, 0.1667, 0.4256], ["Ga", 0.0, 0.5, 0.3831], ["Ga", 0.1667, 0.8333, 0.3831], ["Ga", 0.0, 0.0, 0.3831], ["Ga", 0.1667, 0.3333, 0.3831], ["Ga", 0.3333, 0.6667, 0.3831], ["Ga", 0.3333, 0.1667, 0.3831], ["Ga", 0.5, 0.5, 0.3831], ["Ga", 0.6667, 0.8333, 0.3831], ["Ga", 0.5, 0.0, 0.3831], ["Ga", 0.6667, 0.3333, 0.3831], ["Ga", 0.8333, 0.6667, 0.3831], ["Ga", 0.8333, 0.1667, 0.3831], ["N", 0.1667, 0.6667, 0.3693], ["N", 0.3333, 1.0, 0.3693], ["N", 0.1667, 0.1667, 0.3693], ["N", 0.3333, 0.5, 0.3693], ["N", 0.5, 0.8333, 0.3693], ["N", 0.5, 0.3333, 0.3693], ["N", 0.6667, 0.6667, 0.3693], ["N", 0.8333, 1.0, 0.3693], ["N", 0.6667, 0.1667, 0.3693], ["N", 0.8333, 0.5, 0.3693], ["N", 0.0, 0.8333, 0.3693], ["N", 1.0, 0.3333, 0.3693], ["H", 0.3333, 1.0, 0.3471], ["H", 0.1667, 0.1667, 0.3471], ["H", 0.3333, 0.5, 0.3471], ["H", 0.5, 0.8333, 0.3471], ["H", 0.6667, 0.6667, 0.3471], ["H", 0.6667, 0.1667, 0.3471], ["H", 0.8333, 0.5, 0.3471], ["H", 0.0, 0.8333, 0.3471], ["H", 1.0, 0.3333, 0.3471], ["Ga", 0.0013, 0.5031, 0.0028], ["Ga", 0.1668, 0.836, 0.9998], ["Ga", 0.0011, 0.0021, 0.9996], ["Ga", 0.1632, 0.3342, 0.0005], ["Ga", 0.333, 0.6679, 0.0021], ["Ga", 0.3358, 0.1708, 0.9998], ["Ga", 0.4994, 0.5055, 0.9982], ["Ga", 0.669, 0.8321, 0.0008], ["Ga", 0.5001, 0.0006, 0.9987], ["Ga", 0.6668, 0.3378, 0.9994], ["Ga", 0.8361, 0.6699, 0.9973], ["Ga", 0.8297, 0.1642, 0.0005], ["N", 0.1684, 0.6716, 0.015], ["N", 0.3347, 0.0023, 0.0131], ["N", 0.166, 0.1678, 0.0138], ["N", 0.3301, 0.4996, 0.0141], ["N", 0.5028, 0.8354, 0.0139], ["N", 0.5005, 0.3392, 0.0132], ["N", 0.6697, 0.6666, 0.0135], ["N", 0.8346, 0.0005, 0.0138], ["N", 0.665, 0.1684, 0.0132], ["N", 0.8344, 0.5043, 0.0136], ["N", 0.0013, 0.8369, 0.0136], ["N", 0.9957, 0.3316, 0.0145], ["Ga", 0.1672, 0.668, 0.0568], ["Ga", 0.3335, 0.0002, 0.0557], ["Ga", 0.1664, 0.1665, 0.056], ["Ga", 0.3332, 0.4995, 0.0562], ["Ga", 0.5008, 0.8343, 0.0562], ["Ga", 0.5, 0.3347, 0.0556], ["Ga", 0.6674, 0.6661, 0.0557], ["Ga", 0.8339, 0.0, 0.0562], ["Ga", 0.6662, 0.167, 0.0557], ["Ga", 0.8329, 0.5011, 0.0559], ["Ga", 0.9998, 0.8335, 0.0558], ["Ga", 0.9995, 0.3327, 0.0566], ["N", 0.0, 0.5, 0.0702], ["N", 0.1667, 0.8333, 0.0702], ["N", 0.0, 0.0, 0.0702], ["N", 0.1667, 0.3333, 0.0702], ["N", 0.3333, 0.6667, 0.0702], ["N", 0.3333, 0.1667, 0.0702], ["N", 0.5, 0.5, 0.0702], ["N", 0.6667, 0.8333, 0.0702], ["N", 0.5, 0.0, 0.0702], ["N", 0.6667, 0.3333, 0.0702], ["N", 0.8333, 0.6667, 0.0702], ["N", 0.8333, 0.1667, 0.0702], ["Ga", 0.0, 0.5, 0.1126], ["Ga", 0.1667, 0.8333, 0.1126], ["Ga", 0.0, 0.0, 0.1126], ["Ga", 0.1667, 0.3333, 0.1126], ["Ga", 0.3333, 0.6667, 0.1126], ["Ga", 0.3333, 0.1667, 0.1126], ["Ga", 0.5, 0.5, 0.1126], ["Ga", 0.6667, 0.8333, 0.1126], ["Ga", 0.5, 0.0, 0.1126], ["Ga", 0.6667, 0.3333, 0.1126], ["Ga", 0.8333, 0.6667, 0.1126], ["Ga", 0.8333, 0.1667, 0.1126], ["N", 0.1667, 0.6667, 0.1265], ["N", 0.3333, 1.0, 0.1265], ["N", 0.1667, 0.1667, 0.1265], ["N", 0.3333, 0.5, 0.1265], ["N", 0.5, 0.8333, 0.1265], ["N", 0.5, 0.3333, 0.1265], ["N", 0.6667, 0.6667, 0.1265], ["N", 0.8333, 1.0, 0.1265], ["N", 0.6667, 0.1667, 0.1265], ["N", 0.8333, 0.5, 0.1265], ["N", 0.0, 0.8333, 0.1265], ["N", 1.0, 0.3333, 0.1265], ["Ga", 0.1667, 0.6667, 0.169], ["Ga", 0.3333, 1.0, 0.169], ["Ga", 0.1667, 0.1667, 0.169], ["Ga", 0.3333, 0.5, 0.169], ["Ga", 0.5, 0.8333, 0.169], ["Ga", 0.5, 0.3333, 0.169], ["Ga", 0.6667, 0.6667, 0.169], ["Ga", 0.8333, 1.0, 0.169], ["Ga", 0.6667, 0.1667, 0.169], ["Ga", 0.8333, 0.5, 0.169], ["Ga", 0.0, 0.8333, 0.169], ["Ga", 1.0, 0.3333, 0.169], ["N", 0.0, 0.5, 0.1828], ["N", 0.1667, 0.8333, 0.1828], ["N", 0.0, 0.0, 0.1828], ["N", 0.1667, 0.3333, 0.1828], ["N", 0.3333, 0.6667, 0.1828], ["N", 0.3333, 0.1667, 0.1828], ["N", 0.5, 0.5, 0.1828], ["N", 0.6667, 0.8333, 0.1828], ["N", 0.5, 0.0, 0.1828], ["N", 0.6667, 0.3333, 0.1828], ["N", 0.8333, 0.6667, 0.1828], ["N", 0.8333, 0.1667, 0.1828], ["Ga", 0.0, 0.5, 0.2253], ["Ga", 0.1667, 0.8333, 0.2253], ["Ga", 0.0, 0.0, 0.2253], ["Ga", 0.1667, 0.3333, 0.2253], ["Ga", 0.3333, 0.6667, 0.2253], ["Ga", 0.3333, 0.1667, 0.2253], ["Ga", 0.5, 0.5, 0.2253], ["Ga", 0.6667, 0.8333, 0.2253], ["Ga", 0.5, 0.0, 0.2253], ["Ga", 0.6667, 0.3333, 0.2253], ["Ga", 0.8333, 0.6667, 0.2253], ["Ga", 0.8333, 0.1667, 0.2253], ["N", 0.1667, 0.6667, 0.2392], ["N", 0.3333, 1.0, 0.2392], ["N", 0.1667, 0.1667, 0.2392], ["N", 0.3333, 0.5, 0.2392], ["N", 0.5, 0.8333, 0.2392], ["N", 0.5, 0.3333, 0.2392], ["N", 0.6667, 0.6667, 0.2392], ["N", 0.8333, 1.0, 0.2392], ["N", 0.6667, 0.1667, 0.2392], ["N", 0.8333, 0.5, 0.2392], ["N", 0.0, 0.8333, 0.2392], ["N", 1.0, 0.3333, 0.2392], ["H", 0.3333, 1.0, 0.2613], ["H", 0.1667, 0.1667, 0.2613], ["H", 0.3333, 0.5, 0.2613], ["H", 0.5, 0.8333, 0.2613], ["H", 0.6667, 0.6667, 0.2613], ["H", 0.6667, 0.1667, 0.2613], ["H", 0.8333, 0.5, 0.2613], ["H", 0.0, 0.8333, 0.2613], ["H", 1.0, 0.3333, 0.2613], ["Hf", 0.6652, 0.4316, 0.7855], ["O", 0.5635, 0.5255, 0.7961], ["O", 0.6299, 0.1826, 0.9181], ["O", 0.6301, 0.2841, 0.6479], ["Hf", 0.0402, 0.3938, 0.6837], ["Hf", 0.1841, 0.5027, 0.7573], ["O", 0.4609, 0.5903, 0.9016], ["O", 0.3319, 0.6854, 0.9617], ["Si", 0.2543, 0.6648, 0.8188], ["O", 0.3394, 0.8245, 0.6953], ["O", 0.8427, 0.8451, 0.9074], ["O", 0.5233, 0.1864, 0.7002], ["O", 0.7229, 0.8353, 0.8232], ["O", 0.9805, 0.9991, 0.7487], ["Hf", 0.8241, 0.9474, 0.7862], ["O", 0.2001, 0.4386, 0.7144], ["O", 0.8162, 0.8338, 0.7015], ["O", 0.4779, 0.9797, 0.649], ["O", 0.9929, 0.1753, 0.6914], ["Hf", 0.812, 0.9896, 0.932], ["O", 0.3246, 0.7171, 0.9057], ["O", 0.3101, 0.979, 0.8477], ["O", 0.7857, 0.5762, 0.7534], ["O", 0.281, 0.3256, 0.8992], ["O", 0.9867, 0.4508, 0.7545], ["O", 0.046, 0.5643, 0.7025], ["O", 0.6632, 0.9914, 0.6978], ["Hf", 0.9138, 0.787, 0.737], ["O", 0.6941, 0.8171, 0.6498], ["Hf", 0.4812, 0.1606, 0.7477], ["Hf", 0.8276, 0.8179, 0.8604], ["O", 0.6171, 0.4137, 0.9078], ["O", 0.6834, 0.3124, 0.7496], ["O", 0.4884, 0.5552, 0.9609], ["Si", 0.5314, 0.0218, 0.9258], ["O", 0.835, 0.5186, 0.8086], ["O", 0.079, 0.8361, 0.7031], ["Hf", 0.9676, 0.333, 0.9366], ["O", 0.5071, 0.2157, 0.7923], ["O", 0.854, 0.4062, 0.9191], ["O", 0.618, 0.9378, 0.9162], ["O", 0.6693, 0.3579, 0.9609], ["O", 0.574, 0.4647, 0.7013], ["Si", 0.3441, 0.8293, 0.6608], ["Hf", 0.1504, 0.1832, 0.6679], ["Hf", 0.0055, 0.6786, 0.6738], ["O", 0.9768, 0.1737, 0.913], ["O", 0.5389, 0.4941, 0.6482], ["Hf", 0.2639, 0.8403, 0.8789], ["O", 0.8484, 0.6712, 0.6483], ["O", 0.9406, 0.1405, 0.802], ["O", 0.1519, 0.8184, 0.9594], ["O", 0.0328, 0.5056, 0.9635], ["O", 0.9946, 0.0101, 0.6484], ["O", 0.3941, 0.9741, 0.9062], ["Hf", 0.3538, 0.1457, 0.8254], ["O", 0.7941, 0.13, 0.6482], ["Hf", 0.4073, 0.462, 0.7225], ["Hf", 0.8194, 0.9845, 0.677], ["Hf", 0.4845, 0.3078, 0.6724], ["O", 0.407, 0.3101, 0.7481], ["Si", 0.6908, 0.3457, 0.9269], ["O", 0.1985, 0.1939, 0.8373], ["O", 0.1719, 0.7397, 0.8074], ["O", 0.0644, 0.7668, 0.7572], ["O", 0.2727, 0.049, 0.7347], ["O", 0.316, 0.1799, 0.6457], ["O", 0.1735, 0.5056, 0.8044], ["O", 0.1944, 0.8201, 0.6485], ["O", 0.1494, 0.3423, 0.6487], ["Hf", 0.5371, 0.6434, 0.823], ["Hf", 0.2363, 0.8511, 0.7309], ["O", 0.1819, 0.3197, 0.7722], ["Hf", 0.981, 0.7134, 0.8025], ["Hf", 0.1835, 0.1454, 0.7568], ["Hf", 0.4941, 0.792, 0.735], ["O", 0.1353, 0.3143, 0.9607], ["O", 0.8316, 0.15, 0.9598], ["Hf", 0.658, 0.1484, 0.6776], ["O", 0.8753, 0.7992, 0.7825], ["O", 0.6466, 0.6255, 0.8589], ["Hf", 0.8521, 0.4615, 0.729], ["O", 0.3466, 0.6966, 0.6472], ["O", 0.0031, 0.0065, 0.9574], ["O", 0.8377, 0.6119, 0.701], ["O", 0.8676, 0.7038, 0.9585], ["O", 0.3786, 0.5022, 0.8479], ["O", 0.4125, 0.5895, 0.7535], ["O", 0.6606, 0.8762, 0.7602], ["Hf", 0.1146, 0.2974, 0.8163], ["O", 0.8328, 0.3114, 0.6964], ["O", 0.308, 0.2805, 0.6951], ["Hf", 0.4944, 0.7021, 0.9375], ["Hf", 0.0908, 0.1628, 0.8759], ["O", 0.4544, 0.9673, 0.7442], ["Hf", 0.1957, 0.2003, 0.9367], ["Hf", 0.0036, 0.8414, 0.9325], ["O", 0.6804, 0.8388, 0.9604], ["Hf", 0.681, 0.6511, 0.679], ["O", 0.2378, 0.6613, 0.8545], ["O", 0.281, 0.7087, 0.7482], ["O", 0.3235, 0.1808, 0.9606], ["O", 0.0092, 0.5056, 0.6495], ["O", 0.418, 0.7294, 0.812], ["O", 0.4951, 0.9865, 0.9594], ["Hf", 0.2672, 0.5234, 0.882], ["O", 0.1279, 0.0417, 0.9063], ["O", 0.0975, 0.3425, 0.8588], ["O", 0.5288, 0.6704, 0.7039], ["O", 0.1262, 0.4786, 0.9138], ["Hf", 0.5021, 0.4419, 0.8797], ["O", 0.9154, 0.021, 0.8603], ["O", 0.0944, 0.7552, 0.9051], ["Hf", 0.1697, 0.6641, 0.9371], ["O", 0.2128, 0.074, 0.7913], ["O", 0.9659, 0.7885, 0.841], ["O", 0.4787, 0.3054, 0.8499]]}, "definitions": "The barrier for holes is the channel's valence edge less the insulator's, and that for electrons is the insulator's conduction edge less the channel's. By our own rule, the glass's valence edge passes over one filled level for every 20 anions, which in oxides usually puts it 0.2 to 0.7 eV under the highest, and with nitrogen can put it further. Its conduction edge passes over up to as many empty levels that are spread over fewer than ten atoms.", "run_times": ["r²SCAN and HSE06 on the channel's crystal (4 atoms): 11 s on 16 vCPUs (Intel Xeon).", "melt, quench and vibrations of the glass with PET-MAD, 6 runs (99 atoms): 1,576 to 2,757 s each on 4 vCPUs (AMD EPYC).", "r²SCAN relaxation of the glass in the DFT code, 6 runs (99 atoms): 158 to 299 s each on 16 vCPUs (AMD EPYC, Intel Xeon).", "levels of the glass in the DFT code, once with HSE06 and twice with dielectric-dependent PBE0, 6 runs (99 atoms): 419 to 753 s each on 16 vCPUs (AMD EPYC, Intel Xeon).", "melt and quench of the insulator on the channel with PET-MAD, 10 runs (285 atoms): 712 to 1,735 s each on 16 vCPUs (AMD EPYC, Intel Xeon).", "r²SCAN relaxation of the stack in the DFT code, 10 runs (375 atoms): 466 to 1,391 s each on 16 vCPUs (AMD EPYC, Intel Xeon)."]}